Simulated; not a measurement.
{"step": "AlH(CH3)2* + CuI* → AlH(CH3)2I* + Cu*", "face": "θ-CuAl₂(101)", "about": "Part of a network of reactions for the thermal atomic layer deposition of CuAl2 on itself. The slab was cut from the crystal at rev-vdW-DF2's lattice (a = 6.044, c = 4.870 Å), and is 6.3 Å thick, with its lowest 42% of atoms held and Al and Cu outermost. In rev-vdW-DF2 its surface energy is 20% above that of the lowest face that was tried, (001), at chemical potentials midway between those of the film's equilibria with its two neighbouring solids. In rev-vdW-DF2's tests of this slab with Cl, CO and an adatom, a finer k-mesh than the energies' moved an energy of adsorption by up to 0.03 eV (2.5%), a wider cell (where the site was the same) by 0.01 eV (1.1%), and more held layers by 0.11 eV (10.4%), where the percentages are of those energies' mean size. By rev-vdW-DF2's static energies this ending would take up more Al even at the film's Al-poor limit, so a lone fragment here binds to a face that would probably be partly covered. The film is taken to be this form of the crystal, though it may grow in another, or be amorphous.", "method": "Plane-wave PAW DFT in our DFT code. rev-vdW-DF2 made the structures and vibrations, from starts that learned potentials proposed, and r²SCAN+rVV10, optB88-vdW and RPBE are single points on those structures. optB88-vdW is close kin to rev-vdW-DF2, so their agreement shows little, and RPBE has no dispersion, so it binds large fragments too weakly. A star marks what is adsorbed. Each fragment is alone in its cell on a clean face, where a film that grows is crowded and rough. Energies are electronic, with no zero-point energy unless they say so. The slab is Al48Cu24, with its lowest 30 atoms held, in a cell of 1.41 nm² by 25 Å, with a dipole correction. Its k-mesh is 2×2 shifted for structures and 3×3 shifted for energies, which are extrapolated from a Gaussian smearing of 0.2 eV. Each energy had a search for lower electronic states. rev-vdW-DF2's also tested for a magnet, and the other methods have spin only where it found one. Wavenumbers are with the slab held still, so by the reduced mass the stretch of a bond to one of its atoms is too low, by up to about half where that atom is much the lighter. Reactants and products are each at their lowest found, and apart, from runs that aren't among those timed here. For a metal complex that any cycle doses, a whole silane, H2, O2, O3 and N2O, that is only among the forms in which it lands from the gas. Atoms count as bonded within 1.22 times the sum of their covalent radii plus 0.1 Å, and hollows of different stacking aren't told apart.", "search": "The learned potential PET-MAD began 36 scans and 80 guesses with the bonds half made, and refined the lowest, which it also tried at 24 other places. Another learned potential climbed from 32 copies of the lowest tops. DFT tried 2 of the lowest paths, and a lower one may exist. Moves between sites and conformers are taken to be faster than the step. One calculator jumped between all these structures, which is the likely cause of any warning on its trajectory's energy.", "known_errors": ["Against 15 barriers of small molecules on Ru, Rh, Ir and NiAl, derived from measurements (three are those of functionals that match molecular beams, one of them RPBE), the mean absolute error was 0.41 eV (46% of the mean size) in rev-vdW-DF2, 0.50 (55%) in r²SCAN+rVV10, 0.35 (39%) in optB88-vdW and 0.16 (18%) in RPBE. On average rev-vdW-DF2 put the 7 from the gas 0.56 eV (77%) too low, the 5 splittings on the surface 0.29 eV (31%) too low and the 3 recombinations 0.28 eV (22%) too high. In rev-vdW-DF2, 29 differences between them of over 0.2 eV (0.87 on average) were 58% off, and 86% had the right sign. So rev-vdW-DF2 missed our pass mark (0.2 eV and 25%, with differences under 50% off and 85% right in sign). RPBE met it. Trends between faces are barely tested. No measured case had a halogen, a precursor or a large ligand, or was on Mo or a silicide.", "In all 26 whole reactions that were checked against tabulated enthalpies (of metal halides, carbonyls and RuO₄), all four methods put the way from the gaseous precursor to the film too far uphill, by a mean 1.6 to 1.9 eV a molecule (47% to 57% of the mean size). Their spread doesn't show this error, and how it's shared among the steps is unknown.", "A random 162 steps were searched again on PET-MAD alone, about three times as hard and from another seed. In rev-vdW-DF2 its top was over 0.1 eV lower (about 14% of a typical barrier) in 24, and that much higher in 11. Only 10 of the lower ones were converged saddles that lead to the products, and those were at most 0.5 eV lower.", "As a test of the program alone, VASP made r²SCAN+rVV10 single points on the same structures for 1099 steps of smaller fragments without spin. Its barriers differed from our DFT code's by a mean 0.004 eV (0.6% of their mean size), and by at most 0.03."], "outcome": "The top is a saddle that was converged on DFT's forces, with a negative curvature along its mode. DFT relaxations from its two sides gave the structures before and after it. Those could stop at 0.05 eV/Å, so either may be a shelf and no true minimum.", "top_above_the_reactants_eV": {"rev-vdW-DF2": 0.56, "r²SCAN+rVV10": 0.88, "optB88-vdW": 0.52, "RPBE": 0.56, "range": "0.36 eV, 57% of their mean size (0.36 eV without RPBE)"}, "reaction_energy_eV": {"rev-vdW-DF2": -0.08, "r²SCAN+rVV10": -0.13, "optB88-vdW": -0.05, "RPBE": -0.06, "range": "0.08 eV, of values near zero (0.08 eV without RPBE)", "signs": "agree"}, "rates": {"about": "By transition-state theory, at kT/h over the highest in free energy of the top and the two sides, with no tunnelling, diffusion or count of equivalent paths. Where two fragments meet, a constant is per site, and is to be multiplied by both coverages. The adsorbate's atoms vibrate harmonically on a rigid slab, with imaginary modes and those under 50 cm⁻¹ raised to that, which understates the entropy of what is loosely bound.", "°C": [200, 300, 400], "forward": {"rev-vdW-DF2_zero_point_change_to_the_top_eV": -0.01, "rev-vdW-DF2_prefactor_over_the_top_at_300_°C_per_s": "2.0e+12", "log10_rate_constant_per_s": {"rev-vdW-DF2": [6.4, 7.5, 8.2], "r²SCAN+rVV10": [3.0, 4.7, 5.8], "optB88-vdW": [6.9, 7.8, 8.5], "RPBE": [6.5, 7.5, 8.3], "range": [3.9, 3.1, 2.7], "range_without_RPBE": [3.9, 3.1, 2.7]}}, "backward": {"rev-vdW-DF2_zero_point_change_to_the_top_eV": -0.01, "rev-vdW-DF2_prefactor_over_the_top_at_300_°C_per_s": "4.9e+12", "log10_rate_constant_per_s": {"rev-vdW-DF2": [5.9, 7.1, 8.0], "r²SCAN+rVV10": [2.0, 3.9, 5.2], "optB88-vdW": [6.6, 7.7, 8.4], "RPBE": [6.2, 7.3, 8.1], "range": [4.6, 3.8, 3.2], "range_without_RPBE": [4.6, 3.8, 3.2]}}}, "in_rev-vdW-DF2": {"apart": {"AlH(CH3)2*": "Al to 1 Al and 1 Cu; H to 1 Al", "CuI*": "Cu to 5 Al and 1 Cu; I to 1 Al", "AlH(CH3)2I*": "Al to 1 Al and 1 Cu; H to 1 Al and 1 Cu; I to 1 Al and 1 Cu", "Cu*": "Cu to 5 Al and 1 Cu"}, "along_the_path": {"before": {"eV_against_the_top_on_the_structures_mesh": -0.29, "parting_Cu11–I12_Å": 2.53, "forming_Al1–I12_Å": 3.71, "bonded": "Al to 1 Al and 1 Cu; H to 1 Al; Cu to 5 Al and 1 Cu; I to 1 Al"}, "top": {"eV_against_the_top_on_the_structures_mesh": 0.0, "parting_Cu11–I12_Å": 2.73, "forming_Al1–I12_Å": 3.02, "bonded": "H to 1 Al; Cu to 5 Al and 1 Cu; I to 1 Al"}, "after": {"eV_against_the_top_on_the_structures_mesh": -0.23, "parting_Cu11–I12_Å": 4.19, "forming_Al1–I12_Å": 2.75, "bonded": "H to 1 Al; Cu to 5 Al and 1 Cu; I to 1 Al and 1 Cu"}}, "at_the_top": {"bonds_to_the_slab_Å": {"H10–Al(s)": [1.81], "Cu11–Al(s)": [2.42, 2.58, 2.58, 2.63, 2.73], "Cu11–Cu(s)": [2.54], "I12–Al(s)": [2.94]}, "own_bonds_Å": {"Al1–C2": 1.96, "Al1–C6": 1.96, "Al1–H10": 1.72, "Al1–I12": 3.02, "Cu11–I12": 2.73}, "bader_charge_e": -1.5, "bader_charges_e": {"Al1": 2.15, "C2": -0.73, "C6": -0.73, "Cu11": -0.81, "I12": -0.55}, "work_function_eV": {"clean": 4.6, "with_it": 4.49}, "d_band_centre_of_the_bonded_atoms_when_clean_eV": -3.3, "largest_move_of_a_slab_atom_Å": 0.51, "wavenumbers_cm-1": "10i 23 31 67 74 87 92 96 103 111 116 118 151 166 191 415 540 553 591 669 678 703 712 1175 1177 1388 1392 1394 1402 1562 2925 2927 2996 2998 3010 3011", "structure_Å": "Al1 0.00 0.00 2.59; C2 1.13 -1.35 3.45; H3 1.49 -1.00 4.44; H4 2.01 -1.60 2.84; H5 0.56 -2.28 3.60; C6 -1.43 1.09 3.37; H7 -1.13 1.48 4.36; H8 -1.70 1.95 2.74; H9 -2.34 0.48 3.51; H10 -0.60 -0.67 1.13; Cu11 2.78 3.69 0.36; I12 2.07 2.20 2.53; Al(s) -1.87 -1.35 0.04; Al(s) 3.18 4.07 -1.99; Al(s) 1.12 5.49 -0.58; Al(s) 4.23 1.64 -0.71; Cu(s) 5.23 3.95 -0.26; Al(s) 3.84 6.02 0.05; Al(s) 0.72 2.21 -0.08"}}, "doubts": ["Some of these results are doubtful; see the notes after them."], "notes_on_the_results": {"doubts": ["AlH(CH3)2I* is 0.22 eV higher in rev-vdW-DF2 in the lowest pose found with no bond past the usual limit."]}, "run_times": ["a search for a fragment's poses with the learned potential PET-MAD (82 atoms): 852 s on 16 vCPUs (Intel Xeon).", "a search for a step's saddles with the learned potential PET-MAD (84 atoms): 3,266 s on 16 vCPUs (AMD EPYC).", "rev-vdW-DF2 search for a saddle and its ends in our DFT code, with the learned potential PET-MAD choosing the steps (84 atoms): 891 s on 16 vCPUs (AMD EPYC).", "rev-vdW-DF2 relaxation of a slab in our DFT code (72 atoms): 53 s on 16 vCPUs (Intel Xeon).", "rev-vdW-DF2 single point on a slab in our DFT code, with a search for lower electronic states, 3 runs (72 to 84 atoms): 18 to 302 s each on 16 vCPUs (AMD EPYC, Intel Xeon).", "r²SCAN+rVV10 single point on a slab in our DFT code, with a search for lower electronic states, 2 runs (72 to 84 atoms): 171 to 322 s each on 16 vCPUs (AMD EPYC, Intel Xeon).", "optB88-vdW single point on a slab in our DFT code, with a search for lower electronic states, 2 runs (72 to 84 atoms): 32 to 57 s each on 16 vCPUs (AMD EPYC, Intel Xeon).", "RPBE single point on a slab in our DFT code, with a search for lower electronic states, 2 runs (72 to 84 atoms): 27 to 45 s each on 16 vCPUs (AMD EPYC).", "searches for saddles and their ends with a learned potential, and not DFT (84 atoms): 30 s on one shared H100.", "rev-vdW-DF2 force constants of an adsorbate by finite differences in our DFT code, 2 runs (84 atoms): 553 to 927 s each on 16 vCPUs (AMD EPYC, Intel Xeon)."]}